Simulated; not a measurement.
{"formula": "C6H16N6NiS2", "space_group": "P-1", "property": "band gap under pressure", "method": {"name": "r²SCAN+rVV10, from cells of slightly less and more volume with the shape and atoms relaxed, at 0 K", "program": "dft", "known_error": "In our tests of r²SCAN on nine mostly stiff crystals without moments, the gap's dE/d ln V was on average 1.0 eV from the measured one and its dE/dP 7 meV per GPa, though a soft crystal's error per GPa can be many times that."}, "notes": ["Its molecules, chains or layers are only weakly bound to one another, so the modulus, and any slope per GPa, is rough."], "caution": "Some of these results are doubtful; see the notes after them.", "values": {"gap_slope_with_pressure_meV_per_GPa": 31.7, "gap_slope_with_log_volume_eV": -0.45, "least_direct_gap_slope_with_log_volume_eV": -0.55, "hydrostatic_bulk_modulus_GPa": 14.1}, "structure": {"cell": {"a": 5.533, "b": 7.132, "c": 7.628, "alpha": 71.08, "beta": 89.24, "gamma": 82.6}, "sites": [["Ni", "1a", 0, 0, 0], ["C", "2i", 0.1056, 0.8114, 0.3749], ["C", "2i", 0.2048, 0.3293, 0.7465], ["C", "2i", 0.3498, 0.8495, 0.7661], ["N", "2i", 0.1085, 0.1424, 0.7542], ["N", "2i", 0.3008, 0.0387, 0.6749], ["N", "2i", 0.4885, 0.2666, 0.3019], ["H", "2i", 0.0489, 0.7398, 0.5162], ["H", "2i", 0.0635, 0.4333, 0.7784], ["H", "2i", 0.1742, 0.9501, 0.367], ["H", "2i", 0.2479, 0.7137, 0.3356], ["H", "2i", 0.2703, 0.3971, 0.6073], ["H", "2i", 0.3559, 0.2928, 0.847], ["H", "2i", 0.4029, 0.1965, 0.4204], ["H", "2i", 0.406, 0.3959, 0.2114], ["S", "2i", 0.2006, 0.7339, 0.9674]], "relaxed_in": "r²SCAN+rVV10", "starting_structure": "a measured one from the Crystallography Open Database"}, "ground_state": {"method": "r²SCAN+rVV10", "program": "dft", "energy_above_hull_meV_per_atom": 196, "band_gap_eV": 1.61, "magnetic_order": "none"}, "notes_on_the_results": {"notes": ["With 2% less and more volume (steps of 0.02 in ln V), and the shape and atoms relaxed, the pressure changes by +0.31 and −0.26 GPa, which is a bulk modulus of 14.1 GPa. Each 1% of volume changes a by 0.53%, b by 0.28% and c by 0.22%, and the angles too.", "The r²SCAN+rVV10 gap changes by +9 meV when squeezed and by −9 meV when stretched, so dE/d ln V is −0.45 eV and dE/dP is 31.7 meV per GPa.", "The least direct gap changes by +11 meV when squeezed and by −11 meV when stretched, so its dE/d ln V is −0.55 eV and its dE/dP is 38.8 meV per GPa.", "A slope of under 1 eV in the volume is within the method's error, so even its sign is unsure.", "The remaining notes are on the crystal's structure and ground state.", "Its volume ends 5% smaller than in the measured structure from which it began. The calculation leaves out thermal and zero-point expansion.", "In our tests on crystals of molecules, so narrow a gap in r²SCAN+rVV10 was typically 40 to 50% narrower than HSE06's."]}, "run_times": {"this_property": ["r²SCAN+rVV10 relaxation in a fixed cell, 11 runs (31 atoms, 144 k-points): from 17 s (1 step) to 1.9 min (8 steps) on 16 vCPUs (Intel Xeon), summing to 10 min.", "r²SCAN+rVV10 single point with band energies, 3 runs (31 atoms, 36 k-points, bands at 84 k-points): 10 to 26 s each on 16 vCPUs (Intel Xeon), summing to 48 s.", "Together these used 3.0 vCPU-hours."]}}